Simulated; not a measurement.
{"formula": "CsAs4F13", "space_group": "I-4", "property": "lattice thermal conductivity", "of": {"temperature_K": 300}, "method": {"name": "the phonons' Boltzmann equation with three-phonon, four-phonon and isotope scattering, and wave-like tunnelling between branches, on forces from r²SCAN", "program": "The DFT code, phono3py 4.13 and FourPhonon 1.3, with our own scripts for the force constants", "known_error": "In our tests near 300 K, some in PBEsol, crystals that were too anharmonic for this method or had imaginary modes came out at 0.3 to 4 times the measured value."}, "notes": ["An element's sites are numbered in the order in which the structure lists them.", "Wavevectors q are in the reciprocal axes of the conventional cell.", "The remaining notes are on the crystal's structure and ground state.", "The gap of a halide in r²SCAN is typically 25 to 35% too narrow, by our tests."], "caution": "Some of these results are doubtful; see the notes after them.", "structure": {"cell": {"a": 9.503, "c": 6.759}, "sites": [["Cs", "2a", 0, 0, 0], ["As", "8g", 0.0137, 0.3055, 0.4844], ["F", "2c", 0, 0.5, 0.25], ["F", "8g", 0.0764, 0.1658, 0.6367], ["F", "8g", 0.0835, 0.6463, 0.9237], ["F", "8g", 0.1141, 0.2409, 0.2885]], "relaxed_in": "r²SCAN", "starting_structure": "a measured one from the Crystallography Open Database"}, "values": {"conductivity_W_per_m_K": null}, "ground_state": {"method": "r²SCAN", "program": "dft", "energy_above_hull_meV_per_atom": 0, "magnetic_order": "none"}, "notes_on_the_results": {"notes": ["The conductivity isn't settled, since at 300 K the calculated widths of its phonons are on average 27.8% of their frequencies, counting none as over 100%, and we trust this perturbation theory only up to 8%. Without four-phonon scattering, whose calculated rates are unsure once they are so high, the mean width would be 10.6%. The fitted force constants give no imaginary phonon.", "The solution itself came to 0.48 W/(m K), as a mean over directions. That and the figures below may be far off, and count as no values. In our tests, crystals that were too anharmonic mostly came out at 0.4 to 0.9 times their measured conductivities, but CuI at 4 times. The force constants were fitted to the forces in 78 randomly displaced supercells, with Born charges found by perturbation theory with r²SCAN.", "By direction, the solution came to 0.45 W/(m K) in the plane of a and b, and 0.54 along c.", "The heat capacity is 2.06 MJ/(m³ K). In displacements as large as classical thermal motion's, the cubic forces are 19% of the harmonic ones. The strongest bonds set that figure, which says little of a loosely held atom. Over all the modes, most of which carry little heat, the phonons' widths are on average 27.8% of their frequencies, and would be 10.6% without four-phonon scattering. Four-phonon collisions make 42% of the scattering of those that carry the heat.", "Half of the heat is carried by phonons below 28 cm⁻¹, and nine tenths below 206, in a spectrum that reaches 687 and whose widest gap runs from 344 to 541. Half is carried by free paths of over 0.86 nm, in modes that hold 1.4% of the heat capacity. Half is carried by phonons that are faster than 1.2 km/s, and half by those that live longer than 0.74 ps. These medians follow whichever modes still carry the heat, so more scattering can raise them.", "By frequency, in steps of 50 cm⁻¹ from zero, the shares of the heat are 75, 8, 5, 1, 1, 4 and 1%, with 4% above 350. By branch, counted from the lowest at each wavevector, the first 6 carry 16, 25, 26, 5, 4 and 2%, and the other 48 together 23%.", "These are the 8 modes with the largest shares of the heat on this mesh of 350 wavevectors, each with its number of equivalent wavevectors, its frequency, speed and lifetime, and their joint share: branch 3 at q = (1/5, 0, 1/7), ×8, 28 cm⁻¹, 2.5 km/s, 1.1 ps, 5.5%; branch 2 at q = (1/5, 0, 1/7), ×8, 14 cm⁻¹, 1.6 km/s, 2.8 ps, 5.1%; branch 3 at q = (0, 0, 1/7), ×2, 21 cm⁻¹, 2.8 km/s, 2.5 ps, 4.5%; branch 3 at q = (1/5, 0, 0), ×4, 17 cm⁻¹, 2.2 km/s, 2.1 ps, 4.4%; branch 2 at q = (1/5, 0, 0), ×4, 9 cm⁻¹, 1.4 km/s, 3.4 ps, 3.1%; branch 3 at q = (1/5, 1/5, 0), ×4, 23 cm⁻¹, 2.1 km/s, 1.9 ps, 3.0%; branch 2 at q = (1/5, 1/5, 1/7), ×8, 18 cm⁻¹, 1.5 km/s, 1.8 ps, 2.8%; branch 3 at q = (1/5, 1/5, 1/7), ×8, 30 cm⁻¹, 1.8 km/s, 0.75 ps, 1.7%. The modes nearest Γ also stand for the longer waves that the mesh misses, so their shares, and those of the lowest frequencies, depend on the mesh. The four-phonon rates are sampled at random, so the lifetime and share of a mode that is scattered mostly that way can be far off.", "It would be 14% higher without four-phonon scattering, the same with one isotope of each element, and the same by relaxation times. Tunnelling between modes gives 86% of it, or 0.41 W/(m K), which is left out of the shares of the heat above. In grains of 100 nm, whose walls scatter every phonon, it is 0.48 W/(m K), or 100% as much. That includes 0.41 W/(m K) of tunnelling, which was calculated again with the walls' scattering added to the modes' widths. Of the heat in those grains, tunnelling aside, half is carried below 28 cm⁻¹ and nine tenths below 208, and the lowest three branches carry 66%. With tunnelling, the conductivity within such a grain is 0.45 W/(m K) along a, 0.45 along b and 0.54 along c. Tunnelling isn't calculated again for the mean values without four-phonon scattering and with one isotope of each element, but is held at 0.41 W/(m K).", "By the fitted force constants, the lowest optical mode at Γ is 43 cm⁻¹, moving the atoms mostly perpendicular to c, with 53% of its kinetic energy on Cs, 24% on As and 23% on F (10% on F3); and the lowest mode of the waves that double the cell, at q = (1/2, 1/2, 0), is 12 cm⁻¹, with 44% of its kinetic energy on F (16% on F2 and 15% on F3), 41% on As and 15% on Cs. Under 40 cm⁻¹ the fit can be off by tens of cm⁻¹, and can hide a weak instability. A mode can be low because its atoms are heavy, so these shares needn't show which atom is held most loosely.", "At 300 K its phonons are strongly damped. Heat then also shifts their frequencies, which is left out, and can change the value by a third or more.", "A separate calculation of its harmonic spectrum, by frozen waves, found no imaginary mode at its own wavevectors."]}, "run_times": {"this_property": ["Drawing of randomly displaced supercells: 3 s on 4 vCPUs (AMD EPYC).", "r²SCAN single point, 32 runs: from 14 s (90 atoms, 1 k-point) to 21 s (54 atoms, 4 k-points) on 4 vCPUs (AMD EPYC), summing to 9.2 min.", "r²SCAN single point, 50 runs: from 5 s (90 atoms, 2 k-points) to 22 s (90 atoms, 2×2×2 k-mesh) on 16 vCPUs (AMD EPYC), summing to 8.4 min.", "r²SCAN DFPT permittivity and Born charges with their ground state (18 atoms, 32 k-points, further k-points of its own for the field's response): 12 s on 16 vCPUs (AMD EPYC).", "phono3py and FourPhonon, phonon Boltzmann transport with three-phonon scattering and randomly sampled four-phonon processes, after a fit of force constants to given forces (18 atoms, 350 three-phonon q-points): 8.3 min on 16 vCPUs (AMD EPYC).", "Together these used 5.1 vCPU-hours."]}}